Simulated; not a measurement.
{"formula": "Sm2Mo2O7", "space_group": "I4_1/a", "property": "dielectric response", "method": {"name": "r²SCAN+U (U = 2.7 eV on Mo) finite displacements for the vibrations and the Born charges, by forces and Berry phases, and HSE06 perturbation theory for the electronic permittivity, at 0 K, in its magnetic order", "program": "our DFT code", "known_error": "In our tests of this method on magnetic insulators in which HSE06 gave a value, most of them with a U, the electronic permittivity was typically 5% from the measured one (12 crystals, whose mean errors reached 10%), and the static one typically 7% (15, many measured at room temperature, whose mean errors reached 21%), but no tested crystal had 4f in the core or had a moment on a 4d or 5d metal."}, "notes": ["Perturbation theory here doesn't take r²SCAN with spin, so the electronic permittivity is HSE06's, on the same structure.", "The indices and the reflectance, at normal incidence, hold well below the gap and above the vibrations, and the polarisability is by Clausius and Mossotti's relation. A single permittivity is a mean over directions, and the single index and the reflectance follow from the mean electronic permittivity. The principal indices are listed lowest first, and the birefringence is their spread.", "Tensors have x along a and y in the plane of a and b, and a Born tensor is that of the atom at its site's listed position, with a row for each direction of the field. An element's sites are numbered in the structure's order.", "The listed frequencies are harmonic, at Γ and transverse, with each degenerate set given once. Stability away from Γ wasn't calculated.", "The remaining notes are on the crystal's structure and ground state.", "Sm is calculated as trivalent, with its 4f electrons held in the core, so their moment and levels are left out. Its PAW file is pslibrary's, regenerated with an added f projector that was set by agreement with VASP.", "Sm's empty 4f level may really lie below the conduction band, and narrow the gap.", "The gap in r²SCAN+U may be too narrow, but a U on Mo or W can also open a gap in a crystal that is really a metal.", "r²SCAN+U can choose the wrong magnetic order, or give one to a crystal that really has none.", "With a U, an order of the d orbitals can distort a crystal far more than it really does."], "caution": "Some of these results are doubtful; see the notes after them.", "values": {"static_permittivity": 27.3, "electronic_permittivity": 5.98, "ionic_permittivity": 21.3, "refractive_index": 2.45, "principal_refractive_indices": [2.442, 2.442, 2.453], "birefringence": 0.011, "reflectance_below_the_gap": 0.176, "electronic_polarisability_Å3_per_formula_unit": 21.1, "static_permittivity_tensor": [[26.7, 0, 0], [0, 26.7, 0], [0, 0, 28.6]], "electronic_permittivity_tensor": [[5.96, 0, 0], [0, 5.96, 0], [0, 0, 6.02]], "born_charges_e": [{"site": "Sm", "mean": 4.08, "tensor": [[4.04, 0.05, -0.21], [-0.17, 4.14, 0.12], [0.21, 0.13, 4.07]]}, {"site": "Mo", "mean": 5.4, "tensor": [[5.73, -0.36, -0.8], [-0.2, 5.21, -0.94], [-0.98, -0.8, 5.26]]}, {"site": "O1", "mean": -2.77, "tensor": [[-2.78, -0.04, 0], [0.04, -2.78, 0], [0, 0, -2.76]]}, {"site": "O2", "mean": -2.73, "tensor": [[-1.76, 0.11, 0], [-0.38, -4.31, 0], [0, 0, -2.11]]}, {"site": "O3", "mean": -2.69, "tensor": [[-2.3, -0.51, -0.67], [-0.25, -2.84, -0.99], [-0.5, -1.08, -2.92]]}], "infrared_active_frequencies_cm-1": [50, 83, 106, 108, 135, 136, 157, 186, 230, 242, 275, 289, 308, 364, 385, 425, 436, 451, 514, 523, 582], "permittivity_that_each_adds": [1.3, 2.02, 4.29, 1.93, 0.74, 0.23, 0.42, 0.41, 1.31, 0.25, 0.04, 0.0, 0.99, 2.02, 3.19, 0.02, 0.77, 0.22, 0.75, 0.43, 0.02], "other_optical_frequencies_cm-1": [54, 84, 162, 214, 228, 244, 257, 299, 299, 320, 322, 329, 362, 393, 402, 410, 431, 497, 543, 556, 561, 578, 589, 714, 717], "highest_polar_longitudinal_frequency_cm-1": 666}, "structure": {"origin_choice": 2, "cell": {"a": 7.381, "c": 10.414}, "sites": [["Sm", "8c", 0, 0, 0], ["Mo", "8d", 0, 0, 0.5], ["O", "4a", 0, 0.25, 0.125], ["O", "8e", 0, 0.25, 0.4164], ["O", "16f", 0.2081, 0.0383, 0.6322]], "relaxed_in": "r²SCAN+U (U = 2.7 eV on Mo)", "starting_structure": "a calculated one from the Materials Project"}, "ground_state": {"method": "r²SCAN+U", "program": "our DFT code", "energy_above_hull_meV_per_atom": 0, "magnetic_order_without_4f_moments": "ferromagnetic"}, "notes_on_the_results": {"notes": ["Of the 21.3 that the ions add to the mean permittivity, 4.29 comes from the vibration at 106 cm⁻¹ (kinetic energy 50% Sm, 37% Mo and 13% O), 3.19 from that at 385 cm⁻¹ (75% O and 18% Mo) and 2.02 from that at 83 cm⁻¹ (86% Sm and 10% Mo). The lowest vibration that adds 0.1 or more is at 50 cm⁻¹ (97% Sm), and adds 1.30. The polar vibrations' mean frequency, weighted by what each adds and taken over inverse squares, is 118 cm⁻¹.", "The lowest optical vibration's kinetic energy is 97% Sm, and the highest one's 100% O.", "Where the gap without exact exchange is narrow or closed, as it is here, HSE06's electronic permittivity can be far off.", "The structure's symmetry forbids piezoelectricity.", "For comparison, the crystal was relaxed again and calculated wholly in PBEsol, with a U of 4.38 eV on Mo. Its volume there is 1.4% smaller. Its gap on the k-mesh is then 0.93 eV. That gives a mean electronic permittivity of 6.13 and a static one of 26.3, with the lowest vibration at 51 cm⁻¹. That relaxation, and any run in PBEsol with phonons or Berry phases, count in this record's times, but not in its values.", "The remaining notes are on the crystal's structure and ground state.", "The crystal's relaxation began in space group Fd-3m with 22 atoms in the primitive cell, and didn't keep that symmetry.", "The gap depends on the magnetic order: on the k-points of the final runs in r²SCAN+U, an order with opposed spins at +13.8 meV per Mo has a gap about 0.3 eV wider than the given order's."]}, "run_times": {"this_property": ["Our DFT code, r²SCAN+U finite-difference Γ-point phonons with their ground state (22 atoms, 75 k-points, spin-polarised): 11 min on 16 vCPUs (AMD EPYC).", "Our DFT code, r²SCAN+U single point with Berry-phase polarisation, 18 runs (22 atoms, 5×5×5 k-mesh, spin-polarised): 19 to 76 s each on 16 vCPUs, summing to 16 min.", "Our DFT code, HSE06 single point (22 atoms, 3×3×3 k-mesh, spin-polarised): 2.4 min on 16 vCPUs (AMD EPYC).", "Our DFT code, HSE06 DFPT permittivity and Born charges with their ground state (22 atoms, 3×3×3 k-mesh, 4×4×4 k-mesh for the field's response in a reduced basis, 2×2×2 k-mesh for the exact exchange in that response, spin-polarised): 57 min on 32 vCPUs (Intel Xeon).", "Our DFT code, PBEsol+U single point, 4 runs (22 atoms, 3×3×3 k-mesh, spin-polarised): from 10 s (light settings) to 19 s on 4 vCPUs (AMD EPYC), summing to 53 s.", "Our DFT code, PBEsol+U single point (22 atoms, 6×6×6 k-mesh, spin-polarised): 21 s on 16 vCPUs (AMD EPYC).", "Our DFT code, PBEsol+U search for the lowest filling of the orbitals, 2 runs (22 atoms, 2×2×2 k-mesh, spin-polarised, light settings): 9 to 52 s each on 4 vCPUs (AMD EPYC).", "Our DFT code, PBEsol+U relaxation, 2 runs (22 atoms, spin-polarised): 28 s (5×5×5 k-mesh, 2 steps) and 79 s (4×4×4 k-mesh, 9 steps) on 16 vCPUs (AMD EPYC).", "Our DFT code, PBEsol+U single point with band energies, 3 runs (22 atoms, 5×5×5 k-mesh, spin-polarised): from 19 s (bands at 46 k-points) to 27 s (bands at 83 k-points) on 16 vCPUs (AMD EPYC), summing to 65 s.", "Our DFT code, PBEsol+U DFPT Γ-point phonons, permittivity and Born charges with their ground state (22 atoms, 75 k-points, 144-point k-mesh for the field's response in a reduced basis, spin-polarised): 24 min on 16 vCPUs (AMD EPYC).", "Together these used 46 vCPU-hours."]}}